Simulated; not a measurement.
{"formula": "ScAl2", "space_group": "P6_3/mmc", "property": "Bader charges", "method": {"name": "r²SCAN, with Bader's analysis of the density", "program": "our DFT code", "known_error": "In our tests on over 100 crystals, our DFT code's and VASP's mean charges of an element differed by 0.01 e in the median, and by about 0.3 e at most, in perchlorates, where our DFT code's match a calculation with all the electrons."}, "notes": ["Sites are numbered by element in the order of the structure's list, and are given only where an element's atoms differ by 0.05 e or more.", "A Bader charge is not an oxidation state: in a salt it's usually smaller, and in an alloy it also counts how the atoms share the space.", "Our own script averages the atoms' charges, and gives any maximum of the density on a bond between two like atoms of a non-metal or metalloid to those atoms.", "Electrons between the atoms, as in an electride, count as an atom's unless the density has a maximum there."], "structure": {"cell": {"a": 5.33, "c": 8.764}, "sites": [["Sc", "4f", "1/3", "2/3", 0.0673], ["Al", "2a", 0, 0, 0], ["Al", "6h", 0.8293, 0.6586, 0.25]], "relaxed_in": "r²SCAN", "starting_structure": "a calculated one from the Open Quantum Materials Database"}, "values": {"mean_charges_e": {"Sc": 1.36, "Al": -0.68}, "charges_of_unlike_sites_e": {"Al1": -0.53, "Al2": -0.73}, "mean_basin_volumes_Å3": {"Sc": 12.8, "Al": 20.6}}, "ground_state": {"method": "r²SCAN", "program": "our DFT code", "energy_above_hull_meV_per_atom": 6, "magnetic_order": "none"}, "notes_on_the_results": {"notes": ["The remaining notes are on the crystal's structure and ground state.", "The crystal lies 6 meV per atom above another structure of this formula, one from the Materials Project in space group Fd-3m."]}, "run_times": {"this_property": ["Our DFT code, r²SCAN single point with Bader charges (12 atoms, 600 k-points): 23 s on 4 vCPUs (AMD EPYC)."]}}